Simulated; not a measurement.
{"formula": "Ba3ScIrO6", "space_group": "R-3c", "property": "band gap", "method": {"name": "HSE06, without phonons or spin–orbit coupling, but for the values that name the coupling", "program": "dft", "known_error": "We have no test on such crystals, and in our tests on nine compounds of Pd, Pt or Ir without moments, none an oxide, fluoride or chloride, HSE06 missed the measured gap by 0.3 eV on average, either way."}, "notes": ["If this gap lies between the filled and the empty d levels of Ir, excitations within that shell can absorb light far below it.", "The change that spin–orbit coupling makes to the gap is from HSE06 made self-consistent with it."], "values": {"band_gap_eV": 3.55, "gap_type": "direct", "valence_top_at": "Γ", "conduction_bottom_at": "Γ", "least_direct_gap_eV": 3.55, "band_gap_with_spin_orbit_eV": 3.38, "gap_type_with_spin_orbit": "indirect", "least_direct_gap_with_spin_orbit_eV": 3.44}, "structure": {"cell": {"a": 10.187, "c": 11.353}, "sites": [["Ba", "18e", 0.3679, 0, 0.25], ["Sc", "6a", 0, 0, 0.25], ["Ir", "6b", 0, 0, 0], ["O", "36f", 0.0181, 0.1633, 0.3789]], "relaxed_in": "r²SCAN", "starting_structure": "a guess, made by putting other elements into another crystal's structure, and relaxing or resizing it with learned potentials"}, "ground_state": {"method": "r²SCAN", "program": "dft", "energy_above_hull_meV_per_atom": 0, "band_gap_eV": 2.53, "band_gap_with_spin_orbit_eV": 2.36, "magnetic_order": "none"}, "run_times": {"this_property": ["HSE06 single point with band energies, 2 runs (22 atoms, bands at 1 k-point): 44 s (3×3×3 k-mesh) and 52 s (32 k-points) on 16 vCPUs (AMD EPYC).", "HSE06+SOC single point with band energies (22 atoms, 3×3×3 k-mesh, bands at 1 k-point): 5.1 min on 16 vCPUs (AMD EPYC).", "Together these used 1.8 vCPU-hours."]}}